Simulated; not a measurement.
{"formula": "Mg2C3", "space_group": "Pnnm", "property": "relaxed structure and formation energy", "method": {"name": "r²SCAN", "program": "dft", "known_error": "On alloys and other crystals with few anions or none in our tests, it missed measured formation enthalpies by 0.05 eV per atom and volumes by 1.5% on average. Its competing phases and elements may have used one too. Put on one zero, their energies agreed within 0.13 meV per atom in nine of ten, but about one magnetic run in fifty ended in another state."}, "notes": ["A learned potential took the relaxation's first steps, and DFT finished it. No distortion of lower symmetry was looked for, except any that an order of spins or orbitals brings, so the crystal may be unstable against one.", "The hull is built from a list of measured and predicted phases of these elements, in the same method. Most of those were relaxed by a learned potential and then loosely by DFT, which in a few left the potential's cell as it was.", "A label such as C1 counts that element's sites, in the structure's order.", "The formation energy is relative to hcp Mg and graphite.", "Our list of phases has no other structure of this formula, so none was compared.", "The gap in r²SCAN is typically 20 to 30% too narrow, by our tests."], "values": {"formation_energy_eV_per_atom": 0.059, "energy_above_hull_meV_per_atom": 59, "cohesive_energy_eV_per_atom": 5.19, "band_gap_eV": 1.98, "gap_is_direct": false, "least_direct_gap_eV": 2.98, "density_g_per_cm3": 2.24, "volume_Å3_per_atom": 12.53, "magnetic_order": "none", "dimensions_of_bonding": 3, "is_polar": false, "nearest_neighbours_Å": {"C–C": 1.32, "Mg–C": 2.19}, "neighbours": {"Mg": "5 C at 2.19 to 2.46 Å [2 more C at 2.69 Å]", "C1": "2 C at 1.32 Å (180° apart) and 2 Mg at 2.46 Å", "C2": "1 C at 1.32 Å and 4 Mg (1 at 2.19, 2 at 2.23 and 1 at 2.30 Å)"}, "shortest_distances_of_other_pairs_Å": {"Mg–Mg": 2.91}, "lowest_mixture_of_other_formulas": [{"formula": "C", "share_of_atoms": 0.6}, {"formula": "Mg", "share_of_atoms": 0.4}], "energy_above_that_mixture_meV_per_atom": 59}, "measured": ["Measured: density 2.21 g/cm³ (X-ray density).", "Measured: density 2.204 g/cm³ (X-ray).", "Measured: formation enthalpy 80 kJ/mol (298 K).", "Measured: formation enthalpy 79.5 kJ/mol (298 K)."], "structure": {"cell": {"a": 5.264, "b": 6.401, "c": 3.718}, "sites": [["Mg", "4g", 0.3917, 0.2089, 0], ["C", "2a", 0, 0, 0], ["C", "4g", 0.207, 0.8827, 0]], "relaxed_in": "r²SCAN", "before_relaxation": {"source": "a calculated one from the Materials Project", "space_group": "Pnnm", "cell": {"a": 5.291, "b": 6.448, "c": 3.742}, "sites": [["Mg", "4g", 0.3916, 0.2085, 0], ["C", "2a", 0, 0, 0], ["C", "4g", 0.2066, 0.882, 0]]}}, "notes_on_the_results": {"notes": ["Through its 5 C, Mg shares an edge with 1 Mg, and corners with 11 Mg (Mg–C–Mg 95 to 180°).", "The relaxed crystal is itself among the listed phases, one from the Materials Project, and the Materials Project or the COD lists a sample in its space group.", "No moments survive from a start with parallel spins.", "The band gap is indirect, from Γ to a point near k = (0, 0, 0.48). The least direct gap lies at a point near k = (0.5, 0.3, 0). Here k is in the reciprocal axes of the conventional cell."]}, "run_times": {"relaxation_and_ground_state": ["r²SCAN single point, 2 runs (10 atoms): 4 s (280 k-points) and 7 s (72 k-points, spin-polarised) on 4 vCPUs (Intel Xeon 6975P-C).", "r²SCAN relaxation (10 atoms, 72 k-points, 6 steps): 6 s on 4 vCPUs (Intel Xeon 6975P-C).", "r²SCAN single point with band energies, 3 runs (10 atoms, 72 k-points): from 5 s (bands at 21 k-points) to 9 s (bands at 22 k-points) on 4 vCPUs, summing to 23 s.", "Together these used 2.7 vCPU-minutes."]}}